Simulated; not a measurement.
{"formula": "CaH2Br2", "space_group": "P-1", "property": "refractive index and optical absorption", "method": {"name": "r²SCAN by independent particles, moved to HSE06's gap, without excitons, local fields, phonons or spin–orbit coupling", "program": "dft", "known_error": "In our tests on 54 crystals with direct gaps over 1.2 eV, it missed the refractive index measured below the gap by 3% on average, while Abbe numbers were about a quarter too high, and absorption near the edge was often only half the measured."}, "notes": ["The onsets rest on HSE06's gap, which is too narrow in such halides, and leave out excitons, which lower a real edge and so take back part of that error. In our tests on five, that gap lay from 1.5 eV under the measured edge of absorption to 0.3 above it.", "Coordinates of k are in the reciprocal axes of the conventional cell.", "The remaining notes are on the crystal's structure and ground state.", "The gap in r²SCAN is typically 20 to 30% too narrow, by our tests."], "values": {"refractive_index_at_long_wavelengths": 1.73, "electronic_permittivity": 3.01, "refractive_index_at_589_nm": 1.76, "refractive_index_at_589_nm_by_polarisation": {"at 51° from c": 1.73, "at 41° from c": 1.76, "at 37° from b": 1.8}, "birefringence_at_long_wavelengths": 0.065, "birefringence_at_589_nm": 0.069, "abbe_number": 36, "onset_of_direct_absorption_at_1_per_μm_eV": 6.29, "onset_above_band_gap_eV": 0.18, "onset_of_direct_absorption_at_10_per_μm_eV": 6.54, "direct_absorption_at_589_nm_per_μm": 0, "efficiency_of_an_ideal_solar_cell_0.5_μm_thick_by_direct_absorption_percent": 0.0}, "structure": {"cell": {"a": 5.807, "b": 5.874, "c": 7.391, "alpha": 101.74, "beta": 110.67, "gamma": 102.63}, "sites": [["Ca", "2i", 0.1112, 0.3458, 0.2516], ["H", "2i", 0.1478, 0.0151, 0.685], ["H", "2i", 0.2179, 0.9257, 0.6671], ["Br", "2i", 0.1871, 0.8391, 0.1779], ["Br", "2i", 0.3393, 0.5175, 0.6883]], "relaxed_in": "r²SCAN", "starting_structure": "a calculated one from the Alexandria database"}, "ground_state": {"method": "r²SCAN", "program": "dft", "energy_above_hull_meV_per_atom": 52, "magnetic_order": "none"}, "notes_on_the_results": {"notes": ["Every transition is moved up by 0.88 eV, which makes the least direct gap 6.26 eV, as in HSE06. The band gap in HSE06 is 6.11 eV, and without phonons nothing is absorbed between the two.", "The transition across r²SCAN's least direct gap, at a point near k = (0.23, −0.38, 0.47), is weak: its Kane energy 2|p|²/m is 0.30 eV, as a mean over polarisations. The first transition at that point whose mean Kane energy is 1 eV or more lies 0.53 eV higher.", "Some polarisation reaches 1 per μm at 6.26 eV, and at 6.38 eV all of them do, a spread of 0.12 eV. The first polarisation lies nearly perpendicular to the bc plane and the last at 42° from c, 82° apart.", "Up to 13 eV, the mean ε₂, smoothed by 0.1 eV, has peaks of 5.6 at 7.5 eV and 4.7 at 8.8 eV."]}, "run_times": {"this_property": ["HSE06 single point with band energies (10 atoms, 36 k-points, bands at 8 k-points): 8 s on 16 vCPUs (AMD EPYC).", "r²SCAN single point with independent-particle optics (10 atoms, 80 k-points, 40-point k-mesh for the optics, 78 bands, k·p interpolation between the k-points): 54 s on 4 vCPUs (Intel Xeon).", "r²SCAN single point with independent-particle optics (10 atoms, 80 k-points, 1 k-point for the optics, 35 empty bands): 19 s on 4 vCPUs (Intel Xeon).", "Together these used 7.0 vCPU-minutes."]}}